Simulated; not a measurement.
{"formula": "KLiCuI3", "space_group": "P2_1/m", "property": "orbital make-up of the electronic states", "method": {"name": "r²SCAN+rVV10, with Löwdin's projections of the states", "program": "our DFT code", "known_error": "In our tests on 61 crystals, our DFT code and VASP agreed within 0.05 eV on a centre and 1 point on a share nine times in ten, but another choice of orbitals often changes a share by 10 to 60% of itself, and typically moves a centre by 0.1 eV, or by 0.3 for an early metal's d and 0.7 for a metal's p."}, "notes": ["Our DFT code projects the states on free atoms' orbitals, made orthogonal by Löwdin's method, and our own script averages over energy, so counts and shares are approximate.", "A shell's centre is the mean energy of the middle 80% of its filled states, over all its element's atoms, and its marks are the means around their 10% and 90% points. Its count includes its share of the bonds, so a formally empty shell has one too.", "Energies are from the valence-band top, and states are counted down to −12 eV, or −17 for K 3p and I 5p. A shell may have gaps between its marks, so its centre is a mean and needn't be a level. Weight in a distant band can pull a mark far out, and the centre too.", "The shares of the highest filled and the lowest empty state are means over any states that are degenerate with them. Those within 0.3 eV can differ, since a flatter band nearby can outweigh that state.", "These states are calculated without spin–orbit coupling, which would split I 5p.", "The remaining notes are on the crystal's structure and ground state.", "r²SCAN binds monovalent Cu in halides too weakly against divalent Cu and the metal, by 0.3 to 0.5 eV for each Cu atom in our tests against measurement. So it makes the real CuCl, CuBr and CuI unstable, and halides with less Cu too stable.", "r²SCAN+rVV10 puts Cu's and Ag's filled d levels too high, so such a compound's gap is typically 1 to 2 eV too narrow, and can close."], "caution": "Some of these results are doubtful; see the notes after them.", "structure": {"cell": {"a": 9.382, "b": 4.263, "c": 9.858, "beta": 104.87}, "sites": [["K", "2e", 0.1861, 0.25, 0.2253], ["Li", "2e", 0.6455, 0.25, 0.1246], ["Cu", "2e", 0.0635, 0.25, 0.5723], ["I", "2e", 0.117, 0.25, 0.8514], ["I", "2e", 0.5462, 0.25, 0.8274], ["I", "2e", 0.7794, 0.25, 0.4725]], "relaxed_in": "r²SCAN+rVV10", "starting_structure": "a calculated one from the Alexandria database"}, "values": {"filled_shells": {"K 3p": {"electrons_per_atom": 6.0, "centre_eV": -13.76, "lower_mark_eV": -13.9, "upper_mark_eV": -13.6}, "Cu 3d": {"electrons_per_atom": 9.9, "centre_eV": -1.4, "lower_mark_eV": -3.0, "upper_mark_eV": -0.5}, "I 5p": {"electrons_per_atom": 5.6, "centre_eV": -2.38, "lower_mark_eV": -4.0, "upper_mark_eV": -0.9}}, "shares_within_0.3_eV_of_the_valence_band_top_percent": {"Cu 3d": 55, "I 5p": 43, "the rest": 2}, "shares_within_0.3_eV_of_the_conduction_band_bottom_percent": {"I 5p": 24, "Cu 3d": 1, "the rest": 75}, "shares_of_the_highest_filled_state_percent": {"Cu 3d": 52, "I 5p": 47, "the rest": 1}, "shares_of_the_lowest_empty_state_percent": {"I 5p": 19, "Cu 3d": 1, "the rest": 79}}, "ground_state": {"method": "r²SCAN+rVV10", "program": "our DFT code", "energy_above_hull_meV_per_atom": 21, "magnetic_order": "none"}, "notes_on_the_results": {"notes": ["The highest energy at which K 3p holds most of the states is −13.66 eV, and the next band begins 0.25 eV above that.", "The rest of the states lies in shells that aren't named, such as most elements' outer s, or in no orbital, as between the atoms. At the conduction-band bottom it is so large that the named shells are a poor description. Most metals' empty p shells aren't projected on, so their neighbours' counts and shares take in part of that weight."]}, "run_times": {"this_property": ["Our DFT code, r²SCAN+rVV10 single point with density of states (12 atoms, 54 k-points, 468-point k-mesh for the density of states): 70 s on 16 vCPUs (Intel Xeon)."]}}